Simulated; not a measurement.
{"formula": "InAs", "space_group": "F-43m", "property": "relaxed structure and ground state", "method": {"name": "PBEsol", "program": "dft", "in_general": "The crystal is relaxed with density functional theory in a plane-wave PAW code, using PBEsol, a GGA functional, with spin. DFT starts from a learned potential's guess (PET-MAD or PET-OMat) where that lies near the starting structure, and from the starting structure too where the guess goes far. A few collinear magnetic orders are tried wherever a moment survives, and the relaxation keeps the starting symmetry unless such an order lowers it. All this is at 0 K, for perfectly ordered crystals, without zero-point energy, spin–orbit coupling, a Hubbard U or long-range dispersion forces."}, "structure": {"cell": {"a": 6.087}, "sites": [["In", "4a", 0, 0, 0], ["As", "4c", 0.25, 0.25, 0.25]], "relaxed_in": "PBEsol", "starting_structure": "a measured one from the Crystallography Open Database", "before_relaxation": {"space_group": "F-43m", "cell": {"a": 6.048}, "sites": [["In", "4a", 0, 0, 0], ["As", "4c", 0.25, 0.25, 0.25]]}}, "values": {"volume_Å3_per_atom": 28.19, "density_g_per_cm3": 5.59, "formation_energy_eV_per_atom": -0.199, "band_gap_eV": 0.0, "magnetic_order": "none"}, "measured": ["Measured at an unlisted temperature: a = 6.048 Å (Iandelli, Gazzetta Chimica Italiana 71, 58, 1941; COD 1537448). Cells that old were often given in kX units, and so may be 0.2% too short. The relaxed volume is 1.9% larger."], "notes_on_the_results": {"notes": ["Relaxed InAs: space group F-43m, 2 atoms in the primitive cell, 28.19 Å³ per atom, 5.59 g/cm³", "Neighbours: In has 4 As at 2.64 Å [InAs₄ tetrahedron]. As has 4 In at 2.64 Å.", "Formation energy: −0.199 eV per atom, from tetragonal In (space group I4/mmm) and grey As (space group R-3m).", "Magnetism: no moments survive from a start with parallel spins.", "Band gap (PBEsol): none, or under 0.05 eV, as the valence and conduction bands touch or nearly do. The density of states at the Fermi level, averaged over about 0.1 eV, is under 0.02 per eV per atom."]}, "run_times": {"this_calculation": ["The learned potential PET-MAD, first guess at the structure, which DFT may not use (2 atoms): 10 s on 4 vCPUs (AMD EPYC).", "PBEsol single point, 3 runs (2 atoms): from 2 s (6×6×6 k-mesh, spin-polarised) to 3 s (1,024 k-points, spin-polarised, light settings) on 4 vCPUs (Intel Xeon), summing to 7 s.", "PBEsol relaxation, 2 runs (2 atoms): 22 s (12×12×12 k-mesh, 4 steps) and 49 s (16×16×16 k-mesh, 3 steps) on 4 vCPUs (Intel Xeon).", "PBEsol single point with band energies, 3 runs (2 atoms, 9×9×9 k-mesh): from 2 s (bands at 2 k-points) to 8 s (bands at 413 k-points) on 4 vCPUs (Intel Xeon), summing to 13 s.", "Together these used 6.7 vCPU-minutes."]}}